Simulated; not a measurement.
{"title": "First ligand exchange, on TiN(111), with a full layer of NH in the places of the next N: TiF₄ binds at N–H and loses F as HF", "sort": "first ligand exchange", "process": "Steps of this sort occur in a precursor's half-cycle of atomic layer deposition. These molecules and this surface are one of many combinations that were calculated for comparison, and need not be a working process.", "equation": "N–H* + TiF₄ → N–TiF₃* + HF", "notation": "A star marks what is bound to the surface.", "surface": "TiN(111), with a full layer of NH in the places of the next N", "molecules": ["TiF₄, titanium tetrafluoride", "HF, hydrogen fluoride"], "series": [{"series": "on several surfaces: TiF₄ binds at X–H and loses F as HF", "what_changes": "the surface", "here": "TiN(111), with a full layer of NH in the places of the next N"}, {"series": "on TiN(111), with a full layer of NH in the places of the next N: TiL₄ binds at N–H and loses L as HL", "what_changes": "the ligand L", "here": "F"}], "method": {"slab": "The slab was cut from the bulk crystal, with 7 atomic layers, of which 4 are Ti. The lowest 3 are held at the bulk's places. A held layer of O covers its back. The cell has r²SCAN+rVV10's own lattice constants. The full, ordered layer is an idealised ending. For this record DFT relaxed all but the 48 held atoms of the slab's 120 (Ti₄₈N₄₈H₁₂O₁₂), in a periodic cell of 10.35 by 10.35 Å at 120° (0.93 nm²) that is 27.5 Å high.", "dft": "Plane-wave PAW DFT in our DFT code, with a cutoff of 570 eV (around which the plane waves fade out), a 3×3 mesh of k-points shifted from Γ by 0.5 and 0.5 of a step, Gaussian smearing of 0.2 eV and a dipole correction. Each gas is one molecule in a box, at the same cutoff. Structures were converged on r²SCAN+rVV10's own forces, to 0.03 eV/Å unless a doubt says otherwise, by our optimiser, in which a learned potential only chooses the next point. Each energy is then a single point with a search for lower electronic states, magnetic ones included. The values in rev-vdW-DF2 and RPBE are such single points on r²SCAN+rVV10's structures, and not those methods' own minima or saddles. RPBE has no dispersion term, so can put a state that dispersion binds, as it does a large adsorbed molecule, far too high.", "search": "Paths were searched with the potential PET-MAD (PET-MAD-S 1.6, learned from r²SCAN without spin), with D3(BJ) added. From 8 choices of reacting atoms it relaxed 203 poses with the bonds half made, tried to climb from 19 of them to saddles, and drove the bonds from 20 other starts, and found 19 paths, repeats included. The choices were of these sorts: at an NH bonded to three Ti, with that group's own hydrogen; at an NH bonded to three Ti, with the proton of a neighbour, an NH bonded to three Ti; at an NH bonded to three Ti, with that group's own hydrogen, from a start that also touches an NH bonded to three Ti. A second learned potential made 140 further searches for saddles and relaxed 200 poses of the adsorbed gas. 9 of the lowest paths were then tried in DFT. The record gives one that runs downhill from the gas if there is one, and otherwise the lowest, preferring those without side reactions. Each saddle has a negative curvature in DFT, and was followed down on both sides. A lower path, or another reaction altogether, may exist. Any barrier between the gas and the path's start wasn't searched for in DFT.", "zero_point_terms": "They are harmonic, from the vibrations of 14 atoms at and around the reacting bonds, with all the others held. Each is for r²SCAN+rVV10's own states, and needn't suit a method whose value is between others.", "warnings": "The optimiser's points go through the program's interface for dynamics, which can warn of a trajectory's energy whenever the search jumps to an unrelated structure. A real change of electronic state at a given structure shows against its single point, and is then listed as a doubt."}, "known_errors": ["This sort of step missed our check against measurements. Against 4 measured apparent activation energies, of silanes with silica's OH and of water with Al–CH₃, with zero-point terms added, r²SCAN+rVV10 was off by 0.27 eV on average (31% of their mean size), and too low in 2. On the same structures the error was 0.26 eV (30%) in HSE06-D3(BJ), 0.28 eV (33%) in rev-vdW-DF2, 0.48 eV (56%) in RPBE. Of 5 differences over 0.3 eV between those cases, r²SCAN+rVV10 had the right sign in 3, and was off by 0.45 eV (55%) on average. One reference was measured in supercritical CO₂, and one is our slope through two measured rates. No barrier of a metal precursor, or on a nitride, was checked. As a rough test of energies, one molecule's ligand exchanges in r²SCAN+rVV10 released this share of a whole cycle's measured heat, which includes the film's condensation: 72% for Al₂O₃.", "In 97 random steps of this kind, searched with one potential, a second search with twice the tries found a path more than 0.1 eV lower, or one with no barrier, in 16, where barriers averaged 0.9 eV. Three slower ones hadn't ended, and neither search can find a mechanism that wasn't among its routes.", "On our structures, mostly of non-metals, VASP's single points repeated 133 of r²SCAN+rVV10's barriers to 0.008 eV on average (1% of their mean size), and 159 reaction energies to 0.012 eV (1%). A finer k-mesh moved such values by under 0.01 eV on average (under 1%), and by 0.17 eV at most.", "Energies are electronic ones, extrapolated to no smearing, with no zero-point, thermal or entropy terms and no spin–orbit coupling. They hold for this slab and coverage, and the slab's size wasn't varied for this case."], "doubts": ["Some of these results are doubtful; see the notes after them."], "reacting_bonds": {"site_and_mechanism": "at an NH bonded to three Ti, with the proton of a neighbour, an NH bonded to three Ti", "bonds_to_form": ["H104–F123", "Ti121–N97"], "bonds_to_break": ["N103–H104"], "pairs_that_the_search_drew_together": ["H98–N103"], "bonds_free_to_break_or_stay": ["Ti121–F123", "N97–H98"]}, "outcome": "One saddle was found on the path. The path's largest rise is from the path's start to the products apart.", "values": [{"quantity": "barrier, for a later part of the step", "definition": "The energy of the saddle less that of the path's start.", "eV": {"r²SCAN+rVV10": 0.66, "rev-vdW-DF2": 0.6, "RPBE": 0.49}, "agreement": "The slab's 2 methods with dispersion span 0.06 eV, or 9% of r²SCAN+rVV10's value.", "zero_point_term_to_add_eV": {"r²SCAN+rVV10": -0.05}}, {"quantity": "saddle's energy from the gas, for a later part of the step", "definition": "The energy of the saddle less that of the reactants apart. It's negative where the saddle lies below the gas's level.", "eV": {"r²SCAN+rVV10": -0.66, "rev-vdW-DF2": -0.4, "RPBE": 0.58}, "agreement": "The slab's 2 methods with dispersion agree on the sign, and span 0.26 eV, or 39% of r²SCAN+rVV10's value. RPBE, without dispersion, has the opposite sign to r²SCAN+rVV10.", "zero_point_term_to_add_eV": {"r²SCAN+rVV10": 0.01}}, {"quantity": "reverse barrier, for a part of the step", "definition": "The energy of the saddle less that of the path's end.", "eV": {"r²SCAN+rVV10": 0.06, "rev-vdW-DF2": 0.09, "RPBE": 0.16}, "agreement": "The slab's 2 methods with dispersion span 0.03 eV.", "zero_point_term_to_add_eV": {"r²SCAN+rVV10": -0.01}}, {"quantity": "largest rise", "definition": "Each method's own largest rise from one state to a later one, between the reactants and the products, among the states that it calculated. In r²SCAN+rVV10 it's from the path's start to the products apart.", "eV": {"r²SCAN+rVV10": 0.96, "rev-vdW-DF2": 0.77, "RPBE": 0.58}, "agreement": "The slab's 2 methods with dispersion span 0.19 eV, or 20% of r²SCAN+rVV10's value.", "zero_point_term_to_add_eV": {"r²SCAN+rVV10": -0.11}}, {"quantity": "reaction energy", "definition": "The energy of the products apart less that of the reactants apart. It's negative where the step releases energy. The surface after was relaxed from this path's end, and may not be in its lowest form.", "eV": {"r²SCAN+rVV10": -0.35, "rev-vdW-DF2": -0.23, "RPBE": 0.34}, "agreement": "The slab's 2 methods with dispersion agree on the sign, and span 0.12 eV, or 34% of r²SCAN+rVV10's value. RPBE, without dispersion, has the opposite sign to r²SCAN+rVV10.", "zero_point_term_to_add_eV": {"r²SCAN+rVV10": -0.05}}, {"quantity": "reaction energy before anything leaves", "definition": "The energy of the path's end less that of the reactants apart.", "eV": {"r²SCAN+rVV10": -0.72, "rev-vdW-DF2": -0.49, "RPBE": 0.42}, "agreement": "The slab's 2 methods with dispersion agree on the sign, and span 0.23 eV, or 32% of r²SCAN+rVV10's value. RPBE, without dispersion, has the opposite sign to r²SCAN+rVV10.", "zero_point_term_to_add_eV": {"r²SCAN+rVV10": 0.02}}, {"quantity": "desorption energy of what leaves", "definition": "The energy of the products apart less that of the path's end. It includes the surface's relaxation afterwards, and no barrier to it was searched for.", "eV": {"r²SCAN+rVV10": 0.37, "rev-vdW-DF2": 0.26, "RPBE": -0.08}, "agreement": "The slab's 2 methods with dispersion agree on the sign, and span 0.11 eV, or 30% of r²SCAN+rVV10's value. RPBE, without dispersion, has the opposite sign to r²SCAN+rVV10.", "zero_point_term_to_add_eV": {"r²SCAN+rVV10": -0.07}}], "rate_constants": {"about": "log₁₀ of rates in s⁻¹ over one saddle at one site, by harmonic transition-state theory. Each takes its method's energies, and r²SCAN+rVV10's quantum vibrations of the atoms that the zero-point terms cover, with those under 50 cm⁻¹ raised to that. The spread is that of the methods with dispersion. It isn't the whole error, since tunnelling, other paths, anharmonic motion and the other atoms' entropy are left out. None is given where a barrier is too low for the theory, or from a molecule that the method binds by under 3kT. They haven't been checked against measurements, and aren't rates of growth or etching.", "tables": [{"of": "From the gas over the saddle. It's for a free site and an ideal gas at 1 Torr, and holds while adsorbed molecules mostly desorb again. None is given where they would mostly fill the site. That saddle is only a later part's, and an earlier one may lie higher. The products lie above this saddle, so the whole step can be far slower.", "rates": [{"celsius": 300, "log10_per_second": {"r²SCAN+rVV10": null, "rev-vdW-DF2": 4.1, "RPBE": -4.6}}, {"celsius": 400, "log10_per_second": {"r²SCAN+rVV10": null, "rev-vdW-DF2": 3.6, "RPBE": -3.7}}]}, {"of": "From the path's start over the saddle. The molecule can desorb instead, so this doesn't rank gases by how readily they react. That saddle is only a later part's, and an earlier one may lie higher. The products lie above this saddle, so the whole step can be far slower.", "rates": [{"celsius": 100, "log10_per_second": {"r²SCAN+rVV10": 4.5, "rev-vdW-DF2": 5.3, "RPBE": null}, "spread_in_decades": 0.8}, {"celsius": 200, "log10_per_second": {"r²SCAN+rVV10": 6.3, "rev-vdW-DF2": 6.9, "RPBE": null}, "spread_in_decades": 0.6}, {"celsius": 300, "log10_per_second": {"r²SCAN+rVV10": 7.5, "rev-vdW-DF2": 8.0, "RPBE": null}, "spread_in_decades": 0.5}, {"celsius": 400, "log10_per_second": {"r²SCAN+rVV10": 8.3, "rev-vdW-DF2": 8.7, "RPBE": null}, "spread_in_decades": 0.4}]}, {"of": "Backwards from the path's end over the saddle. The molecule can desorb instead, so this doesn't rank gases by how readily they react. That saddle is only a later part's, and an earlier one may lie higher.", "rates": [{"celsius": 100, "log10_per_second": {"r²SCAN+rVV10": 11.2, "rev-vdW-DF2": 10.8, "RPBE": null}, "spread_in_decades": 0.4}, {"celsius": 200, "log10_per_second": {"r²SCAN+rVV10": 11.3, "rev-vdW-DF2": 11.0, "RPBE": null}, "spread_in_decades": 0.3}, {"celsius": 300, "log10_per_second": {"r²SCAN+rVV10": 11.4, "rev-vdW-DF2": 11.1, "RPBE": null}, "spread_in_decades": 0.3}, {"celsius": 400, "log10_per_second": {"r²SCAN+rVV10": 11.4, "rev-vdW-DF2": 11.2, "RPBE": null}, "spread_in_decades": 0.2}]}]}, "notes": ["A separate search over sites and conformers found no product of this equation alone that lies more than 0.05 eV below this path's."], "states": {"about": "All of these are r²SCAN+rVV10's, unless a key names another method. An atom's number is its place in the cell, and a bonded neighbour is any atom within about 1.3 times the sum of the covalent radii, which at a saddle can be a mere contact. Energies count from the surface before the step, with any arriving gas far away. An imaginary wavenumber is from DFT's curvature along a direction that the optimiser's model gave, so its size is a lower limit. Stiff vibrations are the harmonic ones above 1300 cm⁻¹, of the atoms around the reacting bonds alone. Where a molecule has no bound empty level, its LUMO is a state of its box. The dipole is the whole cell's, and is positive where its positive end is on top.", "in_order": [{"state": "the surface before the step", "is": "a minimum", "lengths_Å": {"N103–H104": 1.01, "H98–N103": 3.16, "N97–H98": 1.01}, "stiff_vibrations_per_cm": [3510, 3512], "bonded_neighbours_Å": {"N97": "H98 1.01, Ti82 2.03, Ti79 2.03, Ti83 2.03", "H98": "N97 1.01", "N103": "H104 1.01, Ti82 2.03, Ti84 2.03, Ti73 2.03", "H104": "N103 1.01"}, "bader_charges_e": {"N97": -1.45, "H98": 0.35, "N103": -1.45, "H104": 0.35}, "work_function_eV": 2.49, "dipole_e_Å": 1.76}, {"state": "the arriving gas", "is": "a molecule of TiF₄", "lengths_Å": {"Ti121–F123": 1.75}, "bonded_neighbours_Å": {"Ti121": "F123 1.75, F125 1.75, F124 1.75, F122 1.75", "F123": "Ti121 1.75"}, "bader_charges_e": {"Ti121": 2.42, "F123": -0.61}, "homo_lumo_gap_eV": {"r²SCAN+rVV10": 6.94}}, {"state": "the path's start", "is": "a minimum", "energy_eV": -1.31, "lengths_Å": {"H104–F123": 1.81, "Ti121–N97": 1.91, "N103–H104": 1.03, "H98–N103": 1.02, "Ti121–F123": 1.88, "N97–H98": 3.65}, "stiff_vibrations_per_cm": [1562, 3235, 3392], "bonded_neighbours_Å": {"N97": "Ti121 1.91, Ti79 2.04, Ti83 2.04, Ti82 2.04", "H98": "N103 1.02", "N103": "H98 1.02, H104 1.03, Ti84 2.11, Ti73 2.23, Ti82 2.24", "H104": "N103 1.03", "Ti121": "F125 1.84, F122 1.84, F124 1.85, F123 1.88, N97 1.91", "F123": "Ti121 1.88"}, "bader_charges_e": {"N97": -1.57, "H98": 0.4, "N103": -1.46, "H104": 0.46, "Ti121": 2.38, "F123": -0.72, "sum over the atoms from the gas": -0.44}, "work_function_eV": 4.94, "dipole_e_Å": 0.5}, {"state": "the saddle", "is": "a saddle", "energy_eV": -0.66, "lengths_Å": {"H104–F123": 0.97, "Ti121–N97": 1.83, "N103–H104": 1.67, "H98–N103": 1.02, "Ti121–F123": 2.68, "N97–H98": 3.21}, "angles_deg": {"N103–H104–F123": 159, "Ti121–F123–H104": 91, "F123–Ti121–N97": 100, "H98–N97–Ti121": 73}, "imaginary_wavenumber_per_cm": 93, "stiff_vibrations_per_cm": [2989, 3433], "bonded_neighbours_Å": {"N97": "Ti121 1.83, Ti82 2.06, Ti79 2.07, Ti83 2.08", "H98": "N103 1.02", "N103": "H98 1.02, Ti84 2.04, Ti82 2.05, Ti73 2.11", "H104": "F123 0.97", "Ti121": "F124 1.79, F125 1.80, F122 1.80, N97 1.83", "F123": "H104 0.97"}, "bader_charges_e": {"N97": -1.56, "H98": 0.39, "N103": -1.52, "H104": 0.7, "Ti121": 2.3, "F123": -0.77}, "work_function_eV": 4.33, "dipole_e_Å": 0.81}, {"state": "the path's end", "is": "a minimum", "energy_eV": -0.72, "lengths_Å": {"H104–F123": 0.95, "Ti121–N97": 1.82, "N103–H104": 1.85, "H98–N103": 1.02, "Ti121–F123": 3.5, "N97–H98": 3.09}, "stiff_vibrations_per_cm": [3440, 3463], "bonded_neighbours_Å": {"N97": "Ti121 1.82, Ti82 2.07, Ti79 2.07, Ti83 2.07", "H98": "N103 1.02", "N103": "H98 1.02, Ti84 2.03, Ti82 2.04, Ti73 2.09", "H104": "F123 0.95", "Ti121": "F125 1.79, F124 1.79, F122 1.80, N97 1.82", "F123": "H104 0.95"}, "bader_charges_e": {"N97": -1.57, "H98": 0.4, "N103": -1.51, "H104": 0.71, "Ti121": 2.29, "F123": -0.77}, "work_function_eV": 4.32, "dipole_e_Å": 0.82}, {"state": "the surface after the step", "is": "a minimum", "lengths_Å": {"Ti121–N97": 1.81, "H98–N103": 1.02, "N97–H98": 3.14}, "stiff_vibrations_per_cm": [3509], "bonded_neighbours_Å": {"N97": "Ti121 1.81, Ti79 2.07, Ti82 2.07, Ti83 2.07", "H98": "N103 1.02", "N103": "H98 1.02, Ti84 2.02, Ti82 2.03, Ti73 2.03", "Ti121": "F125 1.80, F124 1.80, F122 1.80, N97 1.81"}, "bader_charges_e": {"N97": -1.56, "H98": 0.4, "N103": -1.46, "Ti121": 2.27}, "work_function_eV": 3.84, "dipole_e_Å": 1.07}, {"state": "the leaving gas", "is": "a molecule of HF", "lengths_Å": {"H104–F123": 0.92}, "stiff_vibrations_per_cm": [4093], "bonded_neighbours_Å": {"H104": "F123 0.92", "F123": "H104 0.92"}, "bader_charges_e": {"H104": 0.72, "F123": -0.72}, "homo_lumo_gap_eV": {"r²SCAN+rVV10": 9.74}}]}, "structures": {"about": "Positions in Å of the reacting groups and the atoms that hold them, with the vacuum along +z. The slab is periodic in its plane, so two bonded atoms may be printed a cell apart. The minima and saddles are r²SCAN+rVV10's.", "the path's start": "Ti73 6.04 7.52 14.24; Ti79 0.86 7.48 14.30; Ti82 3.40 6.00 14.24; Ti83 3.44 8.96 14.30; Ti84 6.05 4.44 14.27; N97 2.58 7.47 15.40; H98 5.97 6.32 16.12; N103 5.23 5.91 15.54; H104 4.54 5.68 16.28; Ti121 2.56 7.48 17.31; F122 4.15 8.24 17.84; F123 3.38 5.83 17.67; F124 1.75 9.10 17.68; F125 1.00 6.68 17.85", "the saddle": "Ti73 6.04 7.48 14.24; Ti79 0.86 7.47 14.29; Ti82 3.45 5.97 14.29; Ti83 3.46 8.97 14.29; Ti84 6.03 4.48 14.30; N97 2.59 7.46 15.43; H98 5.52 6.43 16.25; N103 5.18 5.96 15.41; H104 4.45 5.22 16.72; Ti121 2.64 7.39 17.26; F122 4.30 7.78 17.86; F123 4.04 5.12 17.59; F124 1.76 8.86 17.79; F125 1.54 6.10 17.87", "the path's end": "Ti73 6.04 7.48 14.25; Ti79 0.86 7.47 14.29; Ti82 3.45 5.96 14.30; Ti83 3.46 8.97 14.29; Ti84 6.03 4.48 14.31; N97 2.59 7.47 15.42; H98 5.34 6.39 16.30; N103 5.17 5.96 15.39; H104 4.65 4.85 16.78; Ti121 2.59 7.48 17.24; F122 4.28 7.57 17.83; F123 4.45 4.54 17.65; F124 1.73 8.94 17.82; F125 1.70 6.05 17.85"}, "notes_on_the_results": {"doubts": ["At the path's start N97–H98 parted already. No saddle was located for that, and one may lie higher."]}, "run_times": ["search for the step's paths with the learned potential PET-MAD and D3(BJ) (125 atoms): 3,986 s on 16 vCPUs (AMD EPYC).", "first guesses at the step's saddles with the learned potential PET-MAD and D3(BJ) (125 atoms): 460 s on 16 vCPUs (AMD EPYC).", "searches for saddles and their ends with a learned potential, and not DFT, 3 runs (125 atoms): 16 to 156 s each on one shared H100.", "turning groups about their bonds, with no energies: 2 s on 4 vCPUs (Intel Xeon).", "relaxations with a learned potential, and not DFT, 2 runs (123 to 125 atoms): 19 to 21 s each on one shared H100.", "checks of the proposed structures with the learned potential PET-MAD and D3(BJ), 2 runs (125 atoms): 27 to 504 s each on 8 vCPUs (AMD EPYC, Intel Xeon).", "r²SCAN+rVV10 relaxation in our DFT code, with the learned potential PET-MAD choosing the steps, 9 runs (120 to 125 atoms): 147 to 450 s each on 16 vCPUs (AMD EPYC, Intel Xeon).", "r²SCAN+rVV10 single point in our DFT code, with a search for lower electronic states, 12 runs (120 to 125 atoms): 709 to 2,180 s each on 16 vCPUs (AMD EPYC, Intel Xeon, Intel Xeon 6975P-C).", "r²SCAN+rVV10 relaxation of a molecule in our DFT code, with the learned potential PET-MAD choosing the steps, 2 runs (2 to 5 atoms): 19 to 21 s each on 8 vCPUs (AMD EPYC).", "r²SCAN+rVV10 single point of a molecule in our DFT code, with a search for lower electronic states, 2 runs (2 to 5 atoms): 17 to 20 s each on 8 vCPUs (AMD EPYC, AMD EPYC 9755).", "r²SCAN+rVV10 search for saddles and their ends in our DFT code, with the learned potential PET-MAD choosing the steps (125 atoms): 7,751 s on 16 vCPUs (AMD EPYC).", "search for the lowest product with the learned potential PET-MAD and D3(BJ) (125 atoms): 443 s on 16 vCPUs (AMD EPYC).", "rev-vdW-DF2 single point of a molecule in our DFT code, with a search for lower electronic states, 2 runs (2 to 5 atoms): 10 to 26 s each on 8 vCPUs (AMD EPYC, Intel Xeon).", "RPBE single point of a molecule in our DFT code, with a search for lower electronic states, 2 runs (2 to 5 atoms): 10 to 13 s each on 8 vCPUs (Intel Xeon).", "rev-vdW-DF2 single point in our DFT code, with a search for lower electronic states (120 atoms): 836 s on 16 vCPUs (Intel Xeon).", "RPBE single point in our DFT code, with a search for lower electronic states (120 atoms): 606 s on 16 vCPUs (Intel Xeon).", "rev-vdW-DF2 single points on 4 structures in our DFT code, with a search for lower electronic states (125 atoms): 4,801 s on 16 vCPUs (Intel Xeon).", "RPBE single points on 4 structures in our DFT code, with a search for lower electronic states (125 atoms): 1,611 s on 16 vCPUs (AMD EPYC).", "r²SCAN+rVV10 force constants by finite differences in our DFT code, 5 runs (120 to 125 atoms): 1,962 to 4,216 s each on 16 vCPUs (AMD EPYC, Intel Xeon).", "r²SCAN+rVV10 force constants by finite differences in our DFT code, 2 runs (2 to 5 atoms): 50 to 144 s each on 8 vCPUs (Intel Xeon)."]}